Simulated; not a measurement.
{"formula": "RhTe", "space_group": "P6_3/mmc", "property": "dilute substitutional solute", "of": {"solute": "Ga"}, "method": {"name": "r²SCAN supercell, relaxed in a fixed cell and corrected for its strain", "program": "dft", "known_error": "In pure non-magnetic metals, plain r²SCAN missed 22 measured heats of solution by 0.13 eV on average and up to 0.5, 32 changes of volume by 0.6 Å³ and up to 3.8, with transition metals' the worst, and 18 bindings with a vacancy by 0.07 eV and up to 0.2, and all three heats at saturation were 0.3 to 0.7 eV too high; no compound was checked."}, "notes": ["One atom of Ga took the place of one of Te or Rh in a supercell of 48 atoms that repeats every 9.9 Å, and the atoms were relaxed in the fixed cell. Each of two unlike sites was calculated.", "The values leave out spin–orbit coupling.", "The remaining notes are on the crystal's structure and ground state.", "A real form can lie above another if it is made at high pressure or temperature. DFT can also misrank two forms, as r²SCAN puts rutile above anatase, and hcp Co above bcc."], "structure": {"cell": {"a": 4.021, "c": 5.708}, "sites": [["Rh", "2a", 0, 0, 0], ["Te", "2c", "1/3", "2/3", 0.25]], "relaxed_in": "r²SCAN", "starting_structure": "a measured one from the Crystallography Open Database"}, "values": {"replaces": "Te", "heat_of_solution_from_its_element_eV": -1.2, "chemical_potential_of_the_replaced_atom_for_that_heat_from_its_element_eV": -0.73, "heat_of_solution_at_saturation_eV": 0.23, "change_of_volume_Å3_per_solute_atom": -8.5}, "ground_state": {"method": "r²SCAN", "program": "dft", "energy_above_hull_meV_per_atom": 54, "magnetic_order": "none"}, "notes_on_the_results": {"notes": ["Its heat of solution on Te is −1.20 eV, counted from α-Ga (space group Cmce), so dissolving it gives off heat. By these energies the host lies above a mixture of other phases, and so can't grow in equilibrium. The conditions that those would set stand in for its growth, with a chemical potential, counted from the element at 0 K, of −0.73 eV for Te. The heat would be 0.74 eV on Rh. At saturation the heat on Te is 0.23 eV, with chemical potentials, counted from the elements at 0 K, of −1.43 eV for Ga and −0.73 eV for Te, in equilibrium with solid Rh₃Te₂ from Alexandria, solid Rh₃Te₄ from the Materials Project and solid RhGa from the Materials Project. That heat depends on how stable solid Rh₃Te₂ really is, for which only a predicted structure was used. The higher the heat at saturation, the less dissolves. The host lies 35 meV per atom above its competing phases of other formulas, and is taken as level with them for the chemical potentials, which is a convention: setting them by the host and some of those phases could move a heat by many times that much.", "With the Ga on Te, relaxing moves the nearest atoms: 6 Rh by 0.14 Å inwards. The Ga stays on the site, and as nearest neighbours has 6 Rh at 2.58 Å. By the cell's stress and the host's bulk modulus, each atom of Ga would shrink the crystal by 8.5 Å³, or 42% of a mean atom's volume. For the fixed cell's strain, 0.02 eV has been taken off its energy there. This state has no moments, and no run started with one on the solute.", "On Rh the Ga would change the volume by +9.4 Å³, and has 2 Rh at 2.54 Å and 6 Te at 2.87 Å.", "No site between the atoms was calculated. Each cell was relaxed again after the Ga had been pushed 0.3 Å off its place, so that no symmetry could hold it. That gained no more than 0.02 eV. A lower form may still have been missed. Zero-point motion and the entropy of vibrations are left out.", "The remaining notes are on the crystal's structure and ground state.", "The crystal lies 54 meV per atom above another structure of this formula, one built by analogy with a form of Rh₂SnTe, in space group P2_1/c."]}, "run_times": {"this_property": ["Choice of a supercell: 4 s on 16 vCPUs (AMD EPYC).", "r²SCAN single point, 7 runs: from 29 s (4 atoms, 2,100 k-points) to 1.8 min (48 atoms, 175 k-points) on 16 vCPUs (Intel Xeon), summing to 6.5 min.", "r²SCAN relaxation in a fixed cell, 6 runs (48 atoms, 3×3×3 k-mesh): from 26 s (4 steps) to 1.8 min (5 steps) on 16 vCPUs (Intel Xeon), summing to 6.0 min.", "Together these used 3.3 vCPU-hours.", "Its runs, timed or not, include those on the perfect crystal, but not any shared ones behind its elements' energies and its competing phases."]}}